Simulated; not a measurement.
{"material": "amorphous SiO₂/largely crystalline HfO₂ with an oxide layer of 75% Dy and 25% Y", "family": "dipole layers between amorphous silica and largely crystalline hafnia", "design": {"dopant": "Y", "codopant": "Dy", "share": 75}, "added_cations_1e14_per_cm2": {"Dy": 5.44, "Y": 1.81}, "method": "Learned potentials made this structure. NEP89 quenched the two films, and PET-MAD relaxed them, and then, with every mass set to 25 u, melted the middle of the stack at 5000 K, held it at 3200 K for 4.5 ps, cooled it to 1400 K in 9 ps and then to 100 K, and relaxed it. r²SCAN in our DFT code at 500 eV (PAW, Γ point, dipole correction) then relaxed it for up to 12 steps, towards 0.12 eV/Å. Atoms tagged 0 stayed where the potentials put them, and those tagged 2 moved as one body. The undoped stacks' and crystalline oxides' values were calculated beforehand in our DFT code, with the same PAW files. A threshold shift is the vacuum step of a blank, which is the same stack with a layer of HfO₂, less this stack's. The learned potential is poor for open 4f shells, so it melted Y in place of Dy, and only the DFT relaxation tells the two apart. There Dy is trivalent, with its 4f electrons held in the core, so their levels are left out of the gap.", "check_against_measurements": "This method missed its check: for six elements, differences between mean shifts were 0.32 V off, where 0.25 was allowed and predicting no change gives 0.44. That supports a large change's direction, and not its size. The other quantities are unchecked. Measured with Dy alone, in other stacks: about −0.25 V from a 1 nm cap, of which an unknown share reached the interface (Van Elshocht et al., Journal of Vacuum Science and Technology B 27, 209, 2009). Measured with Y alone, in other stacks: −0.14 V for 0.1 nm of its oxide, and −0.22 V for 0.7 nm (Zheng et al., IEEE Transactions on Electron Devices, 2022).", "limits": "There is no silicon channel, gate metal or fixed charge, and the layer was put at the interface by hand. The potentials have no explicit long-range electrostatics. PET-MAD's energies favour large dipoles more than r²SCAN's do, so it probably exaggerates differences between layers. The slab's free faces can set its gap. The melt's height is fixed by an assumed volume for each oxide, which the added thickness mostly repeats.", "note": "This is one small glass. Its step scatters from glass to glass by 0.6 to 1.2 V, depending on the layer, so only the mean of many is a prediction. A state's shares are as our DFT code divides it among the atoms, and another division would give other shares.", "caution": "Some of these results are doubtful; see the notes after them.", "zero_of_the_shifts": "The blank only adds HfO₂ to HfO₂, which should shift nothing, yet its vacuum step lies 0.26 ± 0.05 V from that of the stack with no layer, for an unknown cause. So the zero of these shifts is unsure by about that much, and those from the blank were mostly more negative than the measured ones.", "threshold_shift_of_all_cells_V": {"mean": -0.321, "standard_error": 0.068, "cells": 128, "mean_from_the_stack_with_no_layer": -0.056}, "r2SCAN": {"vacuum_step_hafnia_less_silica_eV": -0.709, "slab_gap_eV": 4.315, "highest_filled_state_shares": {"O": 0.94, "Si": 0.01, "Hf": 0.01, "Dy": 0.03, "Y": 0.01}, "lowest_empty_state_shares": {"O": 0.45, "Si": 0.02, "Hf": 0.47, "Dy": 0.02, "Y": 0.04}, "threshold_shift_V": -1.146, "largest_force_left_eV_per_angstrom": 0.189, "dopants": {"Dy": {"effective_coordination_number": 5.56, "oxygen_bond_angstrom": 2.279, "share_of_its_oxygens_on_Si": 0.25, "share_of_its_oxygens_on_Hf": 0.67}, "Y": {"effective_coordination_number": 3.68, "oxygen_bond_angstrom": 2.21, "share_of_its_oxygens_on_Si": 0.12, "share_of_its_oxygens_on_Hf": 0.62}}, "Si_O_Si_bridges": 46, "oxygens_on_one_Si": 5, "O_O_bonds": 0}, "structure_from_the_learned_potentials": {"cell_angstrom": [10.5, 10.5, 29.0], "elements": "O O O O O O O O O O Si O O Si O Si O Si Si Si O O Si O Si Si O O O O O O O O O Si Si Si Si O O O O Si Si Si Si O O O O O O Si O Si Si Si O Si Si O O O Si O O O O O O O Hf O O Hf O O O Hf Hf O Hf O Hf Hf Hf Hf O Hf O O Hf O O O Hf Hf Hf O O O O O O O O O O O O Hf Hf O Hf Hf O O O Hf O O Hf O O O O O Hf O O O O O O Hf O O Hf O O O O Hf O Dy Dy O O O O O Y O O O Dy Y Dy Dy O Dy O O", "tags": "00000010100110011001011100111000000101111111001101010010101110101011111111121122221111221121212211222221111222121122121111112121212212212211222211111111111111111111", "positions_angstrom": [[5.554, 1.892, 6.172], [6.562, 4.452, 5.664], [10.26, 9.547, 7.61], [0.335, 1.472, 8.728], [4.855, 10.169, 7.537], [3.696, 0.195, 5.196], [0.577, 5.57, 12.745], [0.95, 10.071, 5.283], [0.476, 5.07, 10.362], [6.982, 8.707, 7.638], [5.445, 3.518, 6.467], [3.415, 7.266, 13.535], [4.79, 10.311, 12.044], [2.313, 3.588, 6.1], [0.058, 5.784, 7.875], [4.246, 6.416, 9.454], [9.095, 3.834, 12.28], [0.138, 5.9, 6.261], [1.889, 1.726, 8.332], [4.485, 7.016, 12.414], [4.656, 7.613, 8.442], [2.777, 5.818, 8.902], [0.17, 3.962, 12.734], [7.751, 3.95, 9.977], [2.177, 0.62, 5.656], [10.296, 10.442, 8.938], [6.422, 3.41, 12.311], [2.129, 9.941, 12.472], [8.075, 1.699, 11.323], [8.821, 9.131, 5.579], [3.919, 3.954, 6.009], [5.776, 3.847, 8.056], [0.394, 7.495, 5.911], [2.238, 0.575, 7.265], [6.264, 9.827, 5.396], [5.977, 9.382, 11.542], [7.304, 8.705, 6.024], [3.486, 0.241, 12.893], [1.113, 5.948, 9.154], [1.675, 8.686, 16.178], [8.87, 10.395, 9.706], [5.689, 5.617, 9.645], [3.878, 7.053, 10.911], [2.652, 2.678, 11.249], [7.601, 5.665, 6.107], [6.919, 4.729, 8.86], [8.637, 0.21, 11.287], [5.843, 8.004, 12.413], [7.612, 5.646, 7.729], [3.787, 3.886, 11.344], [9.173, 5.46, 5.66], [3.774, 0.203, 14.452], [2.057, 3.175, 7.648], [10.387, 9.056, 6.067], [0.874, 9.885, 10.073], [5.102, 0.3, 6.053], [4.915, 4.11, 12.511], [5.566, 8.991, 8.402], [1.187, 3.062, 11.823], [0.796, 9.514, 11.654], [7.841, 3.27, 11.456], [7.103, 7.134, 5.57], [4.448, 3.745, 14.019], [1.957, 2.213, 5.234], [0.088, 6.523, 11.325], [1.336, 4.87, 5.75], [5.877, 9.362, 9.936], [5.368, 5.658, 12.578], [3.232, 1.751, 12.427], [0.741, 7.322, 9.943], [2.654, 1.943, 9.787], [7.496, 9.768, 11.946], [4.849, 2.891, 18.33], [10.001, 1.578, 18.118], [8.414, 6.928, 20.044], [1.376, 7.243, 22.272], [8.524, 3.092, 16.372], [3.077, 3.917, 17.733], [8.376, 5.878, 23.747], [10.127, 4.578, 23.376], [4.879, 1.994, 22.274], [4.879, 5.875, 23.744], [10.135, 5.606, 19.619], [7.369, 1.407, 14.736], [1.356, 2.8, 18.367], [6.39, 0.504, 16.236], [6.625, 9.827, 23.374], [6.629, 4.582, 23.374], [10.201, 6.762, 17.9], [6.666, 0.351, 19.801], [6.625, 8.354, 21.982], [9.628, 7.139, 14.863], [1.376, 1.992, 22.276], [4.801, 4.454, 19.73], [1.375, 8.683, 23.797], [8.374, 0.625, 23.751], [4.776, 8.113, 18.342], [10.11, 0.197, 19.645], [10.124, 9.829, 23.374], [3.127, 3.104, 21.99], [10.127, 3.104, 21.988], [8.373, 8.684, 23.794], [4.88, 3.435, 23.801], [3.195, 6.822, 18.092], [1.353, 9.618, 19.968], [4.888, 6.965, 20.127], [8.383, 4.461, 19.855], [4.873, 0.625, 23.746], [10.127, 8.354, 21.984], [3.126, 8.356, 21.984], [6.601, 4.089, 18.087], [8.376, 7.242, 22.269], [3.099, 5.521, 19.628], [0.23, 3.424, 14.282], [4.876, 7.243, 22.27], [3.128, 4.578, 23.376], [1.34, 1.662, 20.074], [1.377, 5.874, 23.745], [5.045, 9.638, 19.708], [6.643, 5.658, 19.599], [3.159, 1.433, 18.225], [1.476, 5.446, 15.573], [1.359, 8.158, 18.253], [3.059, 9.328, 18.252], [8.377, 3.435, 23.801], [5.195, 9.487, 16.777], [10.124, 5.826, 21.789], [8.15, 10.115, 16.522], [8.377, 1.992, 22.276], [4.92, 1.726, 20.111], [1.376, 3.432, 23.804], [3.119, 0.577, 21.79], [8.353, 1.721, 20.153], [3.126, 5.827, 21.79], [10.122, 0.576, 21.791], [3.111, 0.187, 19.776], [4.876, 8.683, 23.797], [6.624, 0.577, 21.79], [8.371, 3.012, 18.458], [1.341, 6.926, 20.046], [1.373, 0.624, 23.748], [6.628, 5.827, 21.787], [6.629, 3.105, 21.987], [3.125, 9.83, 23.375], [9.99, 10.428, 12.16], [6.622, 3.428, 14.989], [1.382, 7.317, 14.426], [6.714, 1.432, 18.094], [5.115, 2.275, 16.339], [6.531, 7.071, 18.063], [10.169, 4.126, 18.047], [8.983, 6.639, 11.551], [9.573, 1.347, 15.807], [8.249, 9.677, 19.561], [0.571, 8.002, 12.245], [1.424, 1.948, 16.303], [9.772, 5.133, 15.856], [8.04, 6.903, 13.407], [8.505, 8.273, 17.849], [2.548, 3.664, 15.345], [1.436, 4.369, 19.771], [2.902, 0.001, 16.361], [10.338, 9.44, 18.044], [7.776, 5.212, 14.693]]}, "structure_after_r2SCAN": {"cell_angstrom": [10.5, 10.5, 29.0], "elements": "O O O O O O O O O O Si O O Si O Si O Si Si Si O O Si O Si Si O O O O O O O O O Si Si Si Si O O O O Si Si Si Si O O O O O O Si O Si Si Si O Si Si O O O Si O O O O O O O Hf O O Hf O O O Hf Hf O Hf O Hf Hf Hf Hf O Hf O O Hf O O O Hf Hf Hf O O O O O O O O O O O O Hf Hf O Hf Hf O O O Hf O O Hf O O O O O Hf O O O O O O Hf O O Hf O O O O Hf O Dy Dy O O O O O Y O O O Dy Y Dy Dy O Dy O O", "tags": "00000010100110011001011100111000000101111111001101010010101110101011111111121122221111221121212211222221111222121122121111112121212212212211222211111111111111111111", "positions_angstrom": [[5.554, 1.892, 6.172], [6.562, 4.452, 5.664], [10.26, 9.547, 7.61], [0.335, 1.472, 8.728], [4.855, 10.169, 7.537], [3.696, 0.195, 5.196], [0.539, 5.627, 12.596], [0.95, 10.071, 5.283], [0.341, 5.117, 10.286], [6.982, 8.707, 7.638], [5.445, 3.518, 6.467], [3.418, 7.21, 13.49], [4.791, 10.499, 11.683], [2.313, 3.588, 6.1], [0.058, 5.784, 7.875], [4.249, 6.406, 9.438], [9.163, 3.844, 12.107], [0.138, 5.9, 6.261], [1.889, 1.726, 8.332], [4.489, 7.053, 12.367], [4.656, 7.613, 8.442], [2.78, 5.779, 8.908], [0.24, 3.998, 12.472], [7.815, 3.924, 9.88], [2.177, 0.62, 5.656], [10.296, 10.442, 8.938], [6.482, 3.459, 12.169], [2.196, 9.949, 12.437], [8.095, 1.699, 11.237], [8.821, 9.131, 5.579], [3.919, 3.954, 6.009], [5.776, 3.847, 8.056], [0.394, 7.495, 5.911], [2.238, 0.575, 7.265], [6.264, 9.827, 5.396], [5.994, 9.459, 11.48], [7.304, 8.705, 6.024], [3.593, 0.257, 12.731], [1.118, 5.947, 9.131], [1.57, 8.619, 15.75], [8.89, 10.338, 9.721], [5.699, 5.616, 9.648], [3.869, 7.071, 10.876], [2.768, 2.676, 11.168], [7.601, 5.665, 6.107], [6.919, 4.729, 8.86], [8.655, 0.218, 11.283], [5.741, 8.156, 12.425], [7.612, 5.646, 7.729], [3.923, 3.849, 11.24], [9.173, 5.46, 5.66], [4.174, -0.037, 14.189], [2.057, 3.175, 7.648], [10.387, 9.056, 6.067], [0.9, 9.913, 10.064], [5.102, 0.3, 6.053], [5.027, 4.18, 12.41], [5.566, 8.991, 8.402], [1.295, 3.178, 11.541], [0.824, 9.566, 11.642], [7.886, 3.268, 11.36], [7.103, 7.134, 5.57], [4.511, 3.834, 13.889], [1.957, 2.213, 5.234], [0.019, 6.597, 11.219], [1.336, 4.87, 5.75], [6.005, 9.302, 9.899], [5.464, 5.745, 12.464], [3.162, 1.796, 12.488], [0.805, 7.349, 9.894], [2.746, 1.868, 9.745], [7.502, 9.806, 11.96], [4.781, 2.56, 17.867], [9.927, 1.246, 17.587], [8.354, 6.548, 19.589], [1.33, 6.87, 21.74], [8.609, 2.88, 15.894], [3.014, 3.65, 17.306], [8.329, 5.504, 23.216], [10.08, 4.205, 22.845], [4.832, 1.62, 21.743], [4.832, 5.501, 23.212], [10.069, 5.292, 19.13], [7.267, 1.38, 14.328], [1.28, 2.479, 17.913], [6.181, 0.257, 15.592], [6.578, 9.453, 22.842], [6.582, 4.208, 22.843], [10.15, 6.447, 17.433], [6.614, -0.002, 19.235], [6.578, 7.981, 21.45], [9.423, 7.13, 14.812], [1.329, 1.619, 21.745], [4.803, 4.137, 19.193], [1.328, 8.31, 23.266], [8.328, 0.252, 23.22], [4.746, 7.794, 17.827], [9.991, -0.159, 19.1], [10.078, 9.455, 22.843], [3.081, 2.73, 21.459], [10.08, 2.731, 21.457], [8.327, 8.31, 23.262], [4.833, 3.061, 23.27], [3.135, 6.539, 17.578], [1.28, 9.269, 19.43], [4.85, 6.624, 19.593], [8.281, 4.107, 19.291], [4.826, 0.251, 23.215], [10.08, 7.98, 21.453], [3.08, 7.982, 21.453], [6.535, 3.762, 17.397], [8.329, 6.869, 21.738], [3.055, 5.186, 19.081], [0.355, 3.384, 13.966], [4.829, 6.869, 21.739], [3.081, 4.205, 22.845], [1.253, 1.298, 19.564], [1.33, 5.5, 23.214], [4.982, 9.3, 19.222], [6.617, 5.378, 19.062], [3.089, 1.151, 17.782], [1.464, 5.331, 15.298], [1.301, 7.881, 17.805], [3.029, 9.035, 17.728], [8.33, 3.062, 23.27], [5.24, 9.149, 16.351], [10.077, 5.452, 21.258], [8.03, 9.853, 15.782], [8.33, 1.618, 21.745], [4.887, 1.383, 19.59], [1.329, 3.058, 23.273], [3.072, 0.203, 21.259], [8.299, 1.349, 19.616], [3.08, 5.454, 21.259], [10.075, 0.202, 21.26], [3.06, -0.164, 19.269], [4.829, 8.309, 23.266], [6.577, 0.203, 21.259], [8.319, 2.66, 17.934], [1.305, 6.586, 19.536], [1.327, 0.25, 23.217], [6.581, 5.453, 21.256], [6.582, 2.732, 21.456], [3.078, 9.456, 22.844], [10.026, 10.506, 12.173], [6.598, 3.375, 14.985], [1.348, 7.186, 14.202], [6.666, 1.116, 17.513], [4.908, 1.952, 15.894], [6.516, 6.759, 17.525], [10.139, 3.809, 17.607], [8.924, 6.738, 11.44], [9.432, 1.036, 15.247], [8.145, 9.327, 18.902], [0.523, 8.061, 12.173], [1.43, 1.694, 15.835], [9.794, 4.926, 15.55], [7.899, 6.836, 13.284], [8.482, 8.0, 16.986], [2.539, 3.512, 15.023], [1.399, 4.03, 19.311], [2.839, -0.153, 15.935], [10.247, 9.122, 17.509], [7.772, 5.084, 14.434]]}, "notes_on_the_results": {"known_limit": "Where our DFT code holds a lanthanide's 4f shell in the core, it uses pslibrary's PAW files with an added f projector. That projector was set by agreement with VASP, so a repeat in VASP isn't wholly independent. "}, "run_times": ["melt and quench of 2 cells with the learned potential PET-MAD, 64 runs (164 atoms): 2,912 to 4,964 s each on 4 vCPUs (AMD EPYC, Intel Xeon).", "r²SCAN relaxation in our DFT code, 128 runs (164 atoms): 131 to 1,145 s each on 16 vCPUs (AMD EPYC, Intel Xeon).", "HSE06 single point in our DFT code, 4 runs (164 atoms): 548 to 1,209 s each on 16 vCPUs (AMD EPYC, Intel Xeon)."]}